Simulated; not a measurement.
{"formula": "CaCd3I8", "space_group": "R-3m", "property": "electric field gradients and quadrupole couplings", "method": {"name": "r²SCAN+rVV10", "program": "dft", "known_error": "In our tests on 74 crystals, 83 quadrupole couplings of various elements lay typically 10% from the measured ones, and within 25% four times in five, though small ones can be far off."}, "notes": ["The gradients are for atoms at rest. Vzz is the tensor's principal value of largest size. A coupling is the size of eQVzz/h, for the isotope's tabulated quadrupole moment Q (Stone, IAEA, INDC(NDS)-0833, 2021). A site's number counts its element's sites in the structure's order.", "Spin–orbit coupling is left out, which can move the gradients at and beside I. In our tests it moved some heavy elements' by next to nothing, and Bi's in Bi₂Se₃ by over half.", "The remaining notes are on the crystal's structure and ground state.", "The gap of a halide in r²SCAN+rVV10 is typically 25 to 35% too narrow, by our tests.", "With spin–orbit coupling a gap in r²SCAN+rVV10 is usually too narrow, so it needn't be nearer the real one than the gap without."], "structure": {"cell": {"a": 8.596, "c": 20.865}, "sites": [["Ca", "3a", 0, 0, 0], ["Cd", "9e", 0.5, 0, 0], ["I", "6c", 0, 0, 0.2518], ["I", "18h", 0.1618, 0.8382, 0.5828]], "relaxed_in": "r²SCAN+rVV10", "starting_structure": "a calculated one from the Alexandria database"}, "values": {"sites": {"Ca": {"Vzz_1e21_V_per_m2": 0.095, "asymmetry": 0.0, "isotope": "43Ca", "quadrupole_coupling_size_MHz": 0.094, "highest_NQR_line_MHz": 0.02}, "Cd": {"Vzz_1e21_V_per_m2": -0.63, "asymmetry": 0.04}, "I1": {"Vzz_1e21_V_per_m2": -7.61, "asymmetry": 0.0, "Vzz_axis": "along c", "isotope": "127I", "quadrupole_coupling_size_MHz": 127, "highest_NQR_line_MHz": 38.0}, "I2": {"Vzz_1e21_V_per_m2": -14.5, "asymmetry": 0.52, "Vzz_axis": "towards a neighbouring Ca", "isotope": "127I", "quadrupole_coupling_size_MHz": 241, "highest_NQR_line_MHz": 68.9}}}, "ground_state": {"method": "r²SCAN+rVV10", "program": "dft", "energy_above_hull_meV_per_atom": 10, "magnetic_order": "none"}, "notes_on_the_results": {"notes": ["By Löwdin's projections, I1's p orbital along the axis of Vzz holds 1.87 electrons, and the two across it 1.83 each on average; I2's p orbital along the axis of Vzz holds 1.86 electrons, and the two across it 1.82 each on average. These counts move charge from anions to cations, so they compare only between sites with like neighbours, and to about 0.03 electron. In our tests an imbalance of under 0.2 electron followed the gradient poorly."]}, "run_times": {"this_property": ["r²SCAN+rVV10 single point with electric field gradients (12 atoms, 108 k-points): 26 s on 4 vCPUs (Intel Xeon).", "r²SCAN+rVV10 single point (12 atoms, 108 k-points): 56 s on 4 vCPUs (Intel Xeon).", "Together these used 5.5 vCPU-minutes."]}}